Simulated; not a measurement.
{"formula": "Sr2MnWO6", "space_group": "Fm-3m", "property": "magnetocrystalline anisotropy and orbital moments", "method": {"name": "r²SCAN with spin–orbit coupling, in the projected form, by second variation", "program": "dft", "known_error": "On insulators with first-row d³ or high-spin d⁵ ions in our tests, it missed the measured anisotropy by up to 0.35 meV per magnetic atom. On eight of those in the DFT code, second variation missed by up to 0.13 meV, which was half of that crystal's measured value, and gave the wrong sign for one with a tiny anisotropy. r²SCAN has no unique form for spins that can tilt. On 60 random magnets with small cells, in the DFT code but with older PAW data and coarser k-meshes, the spin–orbit part in its multicollinear form, which we trust less, differed from the projected form's by a median of 21%, and had the other sign for 6. In the projected form, second variation came within 10% of self-consistent runs for 56 of the 58 of those that had both."}, "notes": ["In the calculated order, spins are opposed in half of the Mn–Mn pairs at 5.70 Å and in all at 8.05 Å. The real crystal's pattern can be another.", "Spin–orbit coupling is added to the collinear state by second variation. In r²SCAN the spin moments within atomic spheres are Mn ±4.10 μB. This calculation leaves out the U, so its moments and gap differ from the ground state's. Without spin–orbit coupling, and on a rough k-mesh, the gap is about 1.2 eV.", "The anisotropy is for 0 K, and includes the dipolar energy. We haven't tested the orbital moments against measurements.", "The remaining notes are on the crystal's structure and ground state.", "In our tests on oxides of divalent Mn or Ni, the gap in r²SCAN with a U was mostly too narrow, by up to 1.8 eV.", "r²SCAN+U can choose the wrong magnetic order, or give one to a crystal that really has none."], "structure": {"cell": {"a": 8.054}, "sites": [["Sr", "8c", 0.25, 0.25, 0.25], ["Mn", "4a", 0, 0, 0], ["W", "4b", 0.5, 0.5, 0.5], ["O", "24e", 0.2625, 0, 0]], "relaxed_in": "r²SCAN+U (U = 1.7 eV on Mn and 3 eV on W)", "starting_structure": "a calculated one from the Materials Project"}, "values": {"anisotropy_constant_MJ_per_m3": -0.072, "anisotropy_energy_meV_per_magnetic_atom": -0.058, "easy_plane_at_right_angles_to": "[1 1 −1]", "direction_is_clear_of_the_known_error": false, "orbital_moments_μB": {"spins along [1 1 −1]": {"Mn": 0.016}, "spins along [1 −1 0]": {"Mn": 0.016}}}, "ground_state": {"method": "r²SCAN+U", "program": "dft", "energy_above_hull_meV_per_atom": 28, "magnetic_order": "antiferromagnetic"}, "notes_on_the_results": {"notes": ["The spins come out lying in the plane at right angles to [1 1 −1]. Along [1 1 −1] they cost 0.058 meV per magnetic atom more, so K = −0.072 MJ/m³. In our tests on insulators semilocal functionals have missed by as much as this K, so which direction is easiest is in some doubt. The order has less symmetry than the crystal, and this is for the domain whose spins are reversed by the shortest step along [110] and kept by that along [011].", "In meV per magnetic atom, the energy along [1 −1 0] less that along [1 1 −1] is made of −0.008 from spin–orbit coupling in second variation and −0.050 from the dipolar fields between the atoms (without a sample's shape). Half the change in each element's spin–orbit energy is Sr +0.000, Mn −0.001, W −0.006, O +0.000. That splits what two elements cause together equally between them, and would add up to the first part if second order were exact.", "Orbital moments are means over a site's atoms, projected on orthogonalised (Löwdin) atomic orbitals, in second variation, and positive where parallel to the atom's spin.", "The dipolar part is summed over the spin density of the run without spin–orbit coupling. It leaves out each atom's field on itself, taking an atom to be all the points that lie nearest to it.", "In its projected form, r²SCAN sees the spin density only along the direction that is being tested, so a tilt of the spins away from that direction has no exchange field.", "The finest k-mesh has 256 points, with a smearing of 0.05 eV. The directions are compared by their free energies at that smearing. The PAW data and the cutoff, of 594 eV, are the defaults of the DFT code.", "The remaining notes are on the crystal's structure and ground state.", "The crystal lies 28 meV per atom above another structure of this formula, a measured one (COD 1532958) in space group P2_1/c."]}, "run_times": {"this_property": ["r²SCAN single point (20 atoms, 32 k-points, spin-polarised): 14 s on 4 vCPUs (Intel Xeon).", "NumPy and SciPy, dipolar sum over the spin density: 17 s on 4 vCPUs (Intel Xeon).", "r²SCAN single point with force-theorem magnetic anisotropy, continued from the converged state, 2 runs (20 atoms, 32 k-points, spin-polarised): 40 s and 1.8 min (256-point k-mesh for the non-self-consistent bands) on 4 vCPUs (Intel Xeon).", "Together these used 12 vCPU-minutes."]}}